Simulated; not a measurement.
{"formula": "CoRu3Ga4", "space_group": "P4/mmm", "property": "relaxed structure and formation energy", "method": {"name": "r²SCAN", "program": "dft", "known_error": "On magnetic metals in our tests, it missed measured formation enthalpies by 0.08 eV per atom and volumes by 2% on average. Its competing phases and elements may have used any of our builds. Put on one zero, their energies agreed within 0.13 meV per atom in nine of ten, but about one magnetic run in fifty ended in another state."}, "notes": ["A learned potential took the relaxation's first steps, and DFT finished it. No distortion of lower symmetry was looked for, except any that an order of spins or orbitals brings, so the crystal may be unstable against one.", "The hull is built from a list of measured and predicted phases of these elements, in the same method. Most of those were relaxed by a learned potential and then loosely by DFT, which in a few left the potential's cell as it was.", "In our tests the cohesive energies of 22 transition metals missed by 0.4 eV per atom on average, and a compound carries its elements' errors in proportion.", "The states at the Fermi level are averaged over about 0.1 eV.", "A label such as Ru1 counts that element's sites, in the structure's order.", "The formation energy is relative to ferromagnetic fcc Co (lower in r²SCAN than its usual form), hcp Ru and α-Ga.", "Our list of phases has no other structure of this formula, so none was compared.", "r²SCAN puts the magnetic metals Cr, Fe and Co too low in energy beside many of their compounds, so one that has been made can seem unstable, most of all where that element is among its competing phases. In our tests, the formation energies of CoSb, Co₂P, Zr₂Co, HfCo₂, FeGe, FeSi and Cr₃Si lay about 0.1 to 0.2 eV per atom above measured ones, but those of Pt's alloys with Cr or Fe (CrPt₃, FePt, FePt₃ and Fe₃Pt) lay about as far below.", "r²SCAN can give a metal moments that are too large, or that the real one lacks, and can choose the wrong order."], "caution": "Some of these results are doubtful; see the notes after them.", "values": {"formation_energy_eV_per_atom": -0.286, "energy_above_hull_meV_per_atom": 43, "cohesive_energy_eV_per_atom": 4.66, "band_gap_eV": 0.0, "states_at_fermi_level_per_eV_per_atom": 0.75, "unenhanced_sommerfeld_coefficient_mJ_per_K2_per_mol_of_atoms": 1.76, "density_g_per_cm3": 10.17, "volume_Å3_per_atom": 13.08, "magnetic_order": "antiferromagnetic", "kind_of_order_is_decided_in_this_method": true, "net_moment_μB_per_formula_unit": 0.0, "dimensions_of_bonding": 3, "is_polar": false, "nearest_neighbours_Å": {"Co–Ga": 2.52, "Ru–Ga": 2.57}, "neighbours": {"Co": "8 Ga at 2.52 Å and 2 Ru at 2.87 Å", "Ru1": "8 Ga at 2.59 Å and 6 Ru (4 at 2.98 and 2 at 3.04 Å)", "Ru2": "8 Ga (4 at 2.57 and 4 at 2.60 Å), 1 Co at 2.87 Å and 5 Ru (4 at 2.98 and 1 at 3.04 Å)", "Ga1": "4 Co at 2.52 Å, 4 Ru at 2.57 Å and 6 Ga (1 at 2.78, 4 at 2.98 and 1 at 3.00 Å)", "Ga2": "8 Ru (4 at 2.59 and 4 at 2.60 Å) and 6 Ga (4 at 2.98, 1 at 3.00 and 1 at 3.03 Å)"}, "shortest_distances_of_other_pairs_Å": {"Co–Co": 2.98}, "lowest_mixture_of_other_formulas": [{"formula": "RuGa2", "space_group": "Fddd", "share_of_atoms": 0.75, "formation_energy_eV_per_atom": -0.439, "structure_is_from": "the Materials Project"}, {"formula": "Co", "share_of_atoms": 0.125}, {"formula": "Ru", "share_of_atoms": 0.125}], "energy_above_that_mixture_meV_per_atom": 43}, "structure": {"cell": {"a": 2.976, "c": 11.815}, "sites": [["Co", "1a", 0, 0, 0], ["Ru", "1b", 0, 0, 0.5], ["Ru", "2g", 0, 0, 0.2427], ["Ga", "2h", 0.5, 0.5, 0.1177], ["Ga", "2h", 0.5, 0.5, 0.372]], "relaxed_in": "r²SCAN", "before_relaxation": {"source": "a calculated one from the Alexandria database", "space_group": "P4/mmm", "cell": {"a": 3.001, "c": 11.972}, "sites": [["Co", "1a", 0, 0, 0], ["Ru", "1b", 0, 0, 0.5], ["Ru", "2g", 0, 0, 0.243], ["Ga", "2h", 0.5, 0.5, 0.1174], ["Ga", "2h", 0.5, 0.5, 0.3714]]}}, "notes_on_the_results": {"notes": ["The relaxed crystal is itself among the listed phases, one from Alexandria.", "In its magnetic order, a distortion strains the crystal by up to 0.5%, which is averaged out in the structure that is given."]}, "run_times": {"relaxation_and_ground_state": ["The learned potential PET-OMat, first guess at the structure, which DFT may not use (8 atoms): 8 s on 4 vCPUs (Intel Xeon).", "r²SCAN single point, 2 runs (8 atoms, spin-polarised): 9 s (98 k-points) and 26 s (864 k-points) on 4 vCPUs (Intel Xeon 6975P-C).", "r²SCAN relaxation (8 atoms, 392 k-points, spin-polarised, 5 steps): 62 s on 4 vCPUs (Intel Xeon Platinum 8488C).", "r²SCAN single point, 4 runs (8 atoms, light settings): from 7 s (484 k-points) to 20 s (648 k-points, spin-polarised) on 4 vCPUs (AMD EPYC), summing to 64 s.", "r²SCAN single point, 7 runs (spin-polarised): from 12 s (16 atoms, 242 k-points, light settings) to 57 s (32 atoms, 162 k-points, light settings) on 16 vCPUs (AMD EPYC), summing to 3.3 min.", "r²SCAN single point, 2 runs (16 atoms, 256 k-points, spin-polarised, light settings): 24 to 41 s each on 16 vCPUs (AMD EPYC).", "r²SCAN relaxation (16 atoms, 210 k-points, spin-polarised, 5 steps): 20 s on 16 vCPUs (AMD EPYC).", "r²SCAN single point with band energies (16 atoms, 432 k-points, bands at 202 k-points, spin-polarised): 48 s on 16 vCPUs (AMD EPYC).", "Together these used 99 vCPU-minutes."]}}